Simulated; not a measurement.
{"formula": "Ca5P8", "space_group": "C2/m", "property": "lattice thermal conductivity", "of": {"temperature_K": 300}, "method": {"name": "the phonons' Boltzmann equation with three-phonon, four-phonon and isotope scattering, and wave-like tunnelling between branches, on forces from r²SCAN", "program": "The DFT code, phono3py 4.13 and FourPhonon 1.3, with our own scripts for the force constants", "known_error": "In our test of r²SCAN near 300 K on 44 crystals that are bonded in three dimensions, it lay typically 13% above single crystals' measured values and 50% above polycrystals', and one in ten was off by a factor of 2."}, "notes": ["The conductivity is a mean over directions, for the perfect lattice as it is at 0 K, whether or not that survives to this temperature.", "The force constants were fitted to the forces in 108 randomly displaced supercells, with Born charges found by perturbation theory with r²SCAN.", "The strongest bonds set the cubic forces' share, which says little of a loosely held atom.", "The carriers' medians are weighted by the heat that each mode carries, and that of the free path needn't be the product of the other two. These medians follow whichever modes still carry the heat, so more scattering can raise them.", "Branches are counted from the lowest at each wavevector.", "The phonons' mesh has 630 wavevectors, and a listed mode's share of the heat is that of all its equivalent wavevectors together. The modes nearest Γ also stand for the longer waves that the mesh misses, so their shares, and those of the lowest frequencies, depend on the mesh.", "Tunnelling between branches is in the conductivity, and is left out of the shares of the heat and of the medians.", "The grains' walls are taken to scatter every phonon. The values by axis within one grain have the bulk crystal's tunnelling.", "An element's sites are numbered in the order in which the structure lists them.", "Wavevectors q are in the reciprocal axes of the conventional cell. After ≡ comes the shortest equivalent one.", "The remaining notes are on the crystal's structure and ground state.", "The gap in r²SCAN is typically 20 to 30% too narrow, by our tests."], "values": {"conductivity_W_per_m_K": 5.0, "conductivity_by_axis_W_per_m_K": {"a": 4.6, "b": 4.6, "c": 5.6}, "principal_conductivities_W_per_m_K": [4.6, 4.6, 5.9], "isotopically_pure_conductivity_W_per_m_K": 5.1, "conductivity_in_100_nm_grains_W_per_m_K": 3.5, "conductivity_by_axis_within_one_100_nm_grain_W_per_m_K": {"a": 3.2, "b": 3.1, "c": 4.0}, "frequency_below_which_heat_is_carried_in_100_nm_grains_cm-1": {"50%": 100, "90%": 204}, "percent_of_heat_by_the_lowest_three_branches_in_100_nm_grains": 51, "lattice_thermal_diffusivity_mm2_per_s": 3.1, "isochoric_heat_capacity_MJ_per_m3_K": 1.63, "heat_carriers": {"median_free_path_nm": 29, "median_speed_km_per_s": 3.3, "median_lifetime_ps": 7.7, "percent_of_heat_capacity_that_carries_half_the_heat": 1.2}, "frequency_below_which_heat_is_carried_cm-1": {"50%": 72, "90%": 181}, "percent_of_heat_by_frequency_cm-1": {"0 to 25": 5, "25 to 50": 26, "50 to 75": 22, "75 to 100": 11, "100 to 125": 9, "125 to 150": 9, "150 to 175": 7, "175 to 200": 4, "200 to 225": 3, "over 225": 5}, "percent_of_heat_by_branch": {"1": 27, "2": 18, "3": 19, "4": 4, "5": 2, "6": 3, "7 to 39": 27}, "modes_that_carry_the_most_heat": [{"branch": 3, "at": "q = (0, 0, 1/7)", "equivalent_wavevectors": 2, "frequency_cm-1": 44, "speed_km_per_s": 6.4, "lifetime_ps": 48, "percent_of_heat": 3.8}, {"branch": 3, "at": "q = (1/9, 0, 0)", "equivalent_wavevectors": 2, "frequency_cm-1": 36, "speed_km_per_s": 6.4, "lifetime_ps": 41, "percent_of_heat": 2.6}, {"branch": 1, "at": "q = (1/9, 1/5, 0)", "equivalent_wavevectors": 4, "frequency_cm-1": 29, "speed_km_per_s": 3.6, "lifetime_ps": 65, "percent_of_heat": 2.4}, {"branch": 1, "at": "q = (0, 1/5, 0)", "equivalent_wavevectors": 2, "frequency_cm-1": 20, "speed_km_per_s": 3.4, "lifetime_ps": 120, "percent_of_heat": 2.4}, {"branch": 1, "at": "q = (0, 1/5, 1/7)", "equivalent_wavevectors": 4, "frequency_cm-1": 32, "speed_km_per_s": 3.7, "lifetime_ps": 49, "percent_of_heat": 2.1}, {"branch": 1, "at": "q = (1/9, 0, −1/7)", "equivalent_wavevectors": 2, "frequency_cm-1": 25, "speed_km_per_s": 3.3, "lifetime_ps": 91, "percent_of_heat": 1.9}, {"branch": 3, "at": "q = (0, 1/5, 0)", "equivalent_wavevectors": 2, "frequency_cm-1": 38, "speed_km_per_s": 6.6, "lifetime_ps": 24, "percent_of_heat": 1.7}, {"branch": 2, "at": "q = (1/9, 0, −1/7)", "equivalent_wavevectors": 2, "frequency_cm-1": 28, "speed_km_per_s": 3.8, "lifetime_ps": 54, "percent_of_heat": 1.4}], "heat_capacity_weighted_anharmonic_linewidth_percent_of_frequency": 1.2, "cubic_forces_at_classical_thermal_displacements_percent_of_harmonic": 18, "four_phonon_percent_of_heat_carrying_phonons_scattering": 9, "tunnelling_percent_of_conductivity": 5}, "structure": {"cell": {"a": 6.911, "b": 11.901, "c": 7.487, "beta": 108.2}, "sites": [["Ca", "2a", 0, 0, 0], ["Ca", "4g", 0, 0.325, 0], ["Ca", "4h", 0, 0.1654, 0.5], ["P", "4i", 0.2784, 0, 0.7422], ["P", "4i", 0.4475, 0, 0.3366], ["P", "8j", 0.2315, 0.3476, 0.7401]], "relaxed_in": "r²SCAN", "starting_structure": "a calculated one from the Materials Project"}, "ground_state": {"method": "r²SCAN", "program": "dft", "energy_above_hull_meV_per_atom": 0, "magnetic_order": "none"}, "notes_on_the_results": {"notes": ["The direction of the lowest principal value lies 11° from a.", "The conductivity would be 13% higher without four-phonon scattering, and unchanged in the relaxation-time approximation.", "Our own correction for the longest sound waves, which phono3py's mesh samples poorly, gives 11% of the conductivity.", "Tunnelling isn't calculated again for the mean values without four-phonon scattering, with one isotope of each element and in grains, but is held at 0.26 W/(m K).", "By the fitted force constants, the lowest optical mode at Γ is 91 cm⁻¹, with 93% of its kinetic energy on Ca (81% on Ca1); and the lowest mode of the waves that double the cell, at the zone-boundary point q = (1, 0, 0) ≡ (0, 1, 0), is 74 cm⁻¹, with 61% of its kinetic energy on Ca (44% on Ca1) and 39% on P (17% on P3 and 13% on P1).", "A separate calculation of its harmonic spectrum, by frozen waves, found no imaginary mode at its own wavevectors."]}, "run_times": {"this_property": ["Drawing of randomly displaced supercells: 2 s on 4 vCPUs (AMD EPYC).", "r²SCAN single point, 106 runs: from 6 s (39 atoms, 2×2×2 k-mesh) to 32 s (65 atoms, 12 k-points) on 16 vCPUs, summing to 21 min.", "r²SCAN single point, 6 runs (39 atoms, 6 k-points): 14 to 30 s each on 4 vCPUs (AMD EPYC), summing to 2.1 min.", "r²SCAN DFPT permittivity and Born charges with their ground state (13 atoms, 84 k-points, further k-points of its own for the field's response): 34 s on 16 vCPUs (Intel Xeon).", "phono3py and FourPhonon, phonon Boltzmann transport with three-phonon scattering and randomly sampled four-phonon processes, after a fit of force constants to given forces (13 atoms, 630 three-phonon q-points): 7.4 min on 16 vCPUs (AMD EPYC).", "Together these used 8.0 vCPU-hours."]}}